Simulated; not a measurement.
{"formula": "Cs3TlAs2", "space_group": "Ibam", "property": "electric field gradients and quadrupole couplings", "method": {"name": "r²SCAN+rVV10", "program": "dft", "known_error": "In our tests on 74 crystals, 83 quadrupole couplings of various elements lay typically 10% from the measured ones, and within 25% four times in five, though small ones can be far off."}, "notes": ["The gradients are for atoms at rest. Vzz is the tensor's principal value of largest size. A coupling is the size of eQVzz/h, for the isotope's tabulated quadrupole moment Q (Stone, IAEA, INDC(NDS)-0833, 2021). A site's number counts its element's sites in the structure's order.", "Spin–orbit coupling is left out, which can move the gradients at and beside Tl. In our tests it moved some heavy elements' by next to nothing, and Bi's in Bi₂Se₃ by over half.", "We haven't compared a gradient at Tl with measurement, so the known error doesn't cover it.", "The remaining notes are on the crystal's structure and ground state.", "Without spin–orbit coupling, a narrow gap in r²SCAN+rVV10 of a compound of Sb, Te, Hg or Tl can be too wide as well as too narrow."], "caution": "Some of these results are doubtful; see the notes after them.", "values": {"sites": {"Cs1": {"Vzz_1e21_V_per_m2": -14.7, "asymmetry": 0.26, "isotope": "133Cs", "quadrupole_coupling_size_MHz": 1.22, "highest_NQR_line_MHz": 0.259}, "Cs2": {"Vzz_1e21_V_per_m2": -10.8, "asymmetry": 0.61, "isotope": "133Cs", "quadrupole_coupling_size_MHz": 0.894, "highest_NQR_line_MHz": 0.184}, "Tl": {"Vzz_1e21_V_per_m2": 1.52, "asymmetry": 0.92}, "As": {"Vzz_1e21_V_per_m2": -21.6, "asymmetry": 0.16, "Vzz_axis": "at 88° to its shortest bond (to Tl)", "isotope": "75As", "quadrupole_coupling_size_MHz": 163, "highest_NQR_line_MHz": 81.6}}}, "structure": {"cell": {"a": 8.373, "b": 15.733, "c": 7.329}, "sites": [["Cs", "4a", 0, 0, 0.25], ["Cs", "8j", 0.2197, 0.3257, 0], ["Tl", "4b", 0.5, 0, 0.25], ["As", "8j", 0.1799, 0.5959, 0]], "relaxed_in": "r²SCAN+rVV10", "starting_structure": "a calculated one from the Alexandria database"}, "ground_state": {"method": "r²SCAN+rVV10", "program": "dft", "energy_above_hull_meV_per_atom": 30, "magnetic_order": "none"}, "notes_on_the_results": {"notes": ["By Löwdin's projections, As's p orbital along the axis of Vzz holds 1.45 electrons, and the two across it 1.16 each on average. These counts move charge from anions to cations, so they compare only between sites with like neighbours, and to about 0.03 electron. In our tests such counts followed large changes of a gradient, but not always those of about 10%.", "Where the asymmetry is near 1, Vzz's sign and axis say little."]}, "run_times": {"this_property": ["r²SCAN+rVV10 single point with electric field gradients (12 atoms, 75 k-points): 33 s on 4 vCPUs (Intel Xeon).", "r²SCAN+rVV10 single point (12 atoms, 75 k-points): 41 s on 4 vCPUs (Intel Xeon).", "Together these used 4.9 vCPU-minutes."]}}